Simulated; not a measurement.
{"formula": "Al2O3", "space_group": "Pna2_1", "property": "point defect", "of": {"defect": "F on O's site", "site": ["O", "4a", 0.0204, 0.8243, 0.1288]}, "method": {"name": "DD-RSH-CAM supercell at one k-point, with the atoms held where r²SCAN left them after a search in PBEsol, and corrected for its size", "program": "VASP 6.6.1, with our DFT code for the band gap and the permittivities, and pydefect 0.10.1 for the correction", "known_error": "Seventeen donors' levels were 0.19 eV from measured ones on average, but the six deeper than 0.1 eV were 0.4 off and the worst 1.7."}, "notes": ["Only the nearest neighbours are listed, so longer bonds may be left out.", "In our tests on nine oxides of Zn, Cd or main-group metals, DD-RSH-CAM's gap was always wider than the measured one, by 0.7 eV on average. So this gap may be too wide, and levels may lie nearer one edge or both than is given.", "The remaining notes are on the crystal's structure and ground state.", "A real form can lie above another if it is made at high pressure or temperature. DFT can also misrank two forms, as r²SCAN puts rutile above anatase, and hcp Co above bcc.", "The gap in r²SCAN is typically 20 to 30% too narrow, by our tests."], "caution": "Some of these results are doubtful; see the notes after them.", "structure": {"cell": {"a": 4.837, "b": 8.312, "c": 8.937}, "sites": [["Al", "4a", 0.1732, 0.0305, 0], ["Al", "4a", 0.1837, 0.66, 0.0098], ["Al", "4a", 0.1861, 0.346, 0.7881], ["Al", "4a", 0.177, 0.3476, 0.2007], ["O", "4a", 0.0204, 0.8243, 0.1288], ["O", "4a", 0.0216, 0.4881, 0.6353], ["O", "4a", 0.0186, 0.1685, 0.1411], ["O", "4a", 0.1567, 0.6686, 0.3742], ["O", "4a", 0.157, 0.999, 0.4054], ["O", "4a", 0.1567, 0.3388, 0.3997]], "relaxed_in": "r²SCAN", "starting_structure": "a measured one from the Crystallography Open Database"}, "values": {"host_band_gap_eV": 9.08, "stable_charges": null, "transition_levels": [{"charges": "+1/-1", "above_valence_band_eV": null, "below_conduction_band_eV": null}]}, "ground_state": {"method": "r²SCAN", "program": "our DFT code", "energy_above_hull_meV_per_atom": 25, "magnetic_order": "none"}, "notes_on_the_results": {"notes": ["Charges from +1 to −1 were calculated, in a supercell of 80 atoms whose images lie 9.6 Å apart. There, at one mean-value k-point, away from Γ, VASP relaxed twelve defect structures with PBEsol, and then, with r²SCAN, the best at each charge that the defect held. A relaxation stops, often at its first step in the second functional, once it is predicted to gain under 4 meV more in the first or 8 meV in the second, and that gain is counted. One that runs out of steps may have up to 50 meV left. The size correction (after Kumagai and Oba) uses a static permittivity of 11.0 to 11.5 by axis. Of three sites it is on the one that is lowest at a charge of +1, by 0.36 and 0.50 eV in PBEsol. Its other charges were started only there, and on another site its levels may differ. Of the six sites that O has, only three were calculated.", "VASP then ran DD-RSH-CAM on two of the defect's structures and on the perfect cell, with the atoms held. Those are the states that were stable in r²SCAN or might become so, and the hybrid hasn't tested any other charge. The valence-band top is the perfect cell's highest level, moved by r²SCAN's step from its k-point to the true top, and the gap of 9.1 eV is DD-RSH-CAM's by our DFT code. DD-RSH-CAM's share of exact exchange falls from 100% at short range to 33% at long range, which is the inverse of the crystal's electronic permittivity, and is half way between at 0.3 Å.", "As the Fermi level rises through the gap, the defect's charge seems to go from +1 to −1. (+1/−1) isn't settled: at a charge of 0, the search for a trapped electron found only one that has at most a quarter of its orbital on any one atom, and whose depth this method can't give. Such a carrier can still be a small polaron that one atom shares with its neighbours. By r²SCAN or r²SCAN+rVV10, with the self-interaction taken out, most that we examined had over two thirds of their orbital on seven atoms. Whatever that state's energy, the charges +1 and −1 cross 7.99 eV above the valence-band top and 1.09 eV below the conduction-band bottom, so the donor level is at least that deep. The charge of −1 may not be stable at all, since the state at a charge of 0 may lie lower.", "Counting from the valence-band top, the study from r²SCAN's energies, in HSE06's gap of 7.0 eV, has (+1/−1) unsettled at 6.57 eV.", "At a charge of +1, it has 5 Al at 2.02 to 2.33 Å, where O had 5 Al at 1.90 to 2.24 Å. At a charge of −1, it has 3 Al at 1.86 to 2.16 Å and 1 O at 2.19 Å, where O had 5 Al at 1.90 to 2.24 Å (of which 3 Al are now 2.33 to 3.10 Å away), and lies 1.3 Å off the site.", "The remaining notes are on the crystal's structure and ground state.", "The crystal lies 25 meV per atom above another structure of this formula, a measured one (COD 2300448) in space group R-3c."]}, "run_times": {"this_property": ["Our DFT code, r²SCAN DFPT permittivity and Born charges with their ground state (40 atoms, 24 k-points, further k-points of its own for the field's response): 20 s on 16 vCPUs (AMD EPYC).", "Our DFT code, RPA@r²SCAN dielectric matrix at one q-point with its ground state (40 atoms, 2 k-points, 1,499 empty bands, 150 eV screening cutoff): 49 s on 16 vCPUs (AMD EPYC).", "Our DFT code, DD-RSH-CAM single point (40 atoms, 16 k-points): 92 s on 16 vCPUs (AMD EPYC).", "Our DFT code, r²SCAN single point (40 atoms, 24 k-points): 17 s on 4 vCPUs (AMD EPYC).", "Our DFT code, HSE06 single point (40 atoms, 16 k-points): 67 s on 16 vCPUs (AMD EPYC).", "Our DFT code, r²SCAN single point with band energies (40 atoms, 54 k-points, bands at 4 k-points): 10 s on 16 vCPUs (AMD EPYC).", "Our DFT code, r²SCAN DFPT Γ-point phonons, permittivity and Born charges with their ground state (40 atoms, 24 k-points, further k-points of its own for the field's response): 94 s on 16 vCPUs (AMD EPYC).", "pydefect, finite-size charge corrections, 20 runs: 1 to 2 s each on 4 vCPUs, summing to 39 s.", "Its runs, timed or not, include those on the perfect crystal, and the semilocal search for the defect's structures."]}}